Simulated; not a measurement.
{"formula": "NpFeC2", "space_group": "Amm2", "property": "Mössbauer parameters", "of": {"nucleus": "237Np"}, "method": {"name": "r²SCAN", "program": "dft", "known_error": "In our tests its isomer shifts missed 6 measured ones by 6 mm/s on average, of a range of 92."}, "notes": ["The parameters are for atoms at rest. They are calculated with harder PAW data than usual. Velocities are for the γ ray of 59.54 keV. The coupling is eQVzz, for the ground level's tabulated quadrupole moment Q of +3886 mb (Stone, IAEA, INDC(NDS)-0833, 2021).", "The isomer shift is against NpAl₂, from the density at the nucleus by a straight line that is fitted to the measured shifts of 6 sites. So few sites, of which only one is in a metal, make the known error itself unsure. The one of Np(VI) was missed by 16 mm/s when it was left out of the fit. We haven't compared this nucleus's calculated couplings with measured ones.", "Spin–orbit coupling is left out, which can move the gradients at and beside Np. In our tests it moved some heavy elements' by next to nothing, and Bi's in Bi₂Se₃ by over half.", "The gradients are those of the magnetic state, whose order, uneven filling of the orbitals or slight distortion can give a site a gradient or an asymmetry that the structure's symmetry forbids.", "The remaining notes are on the crystal's structure and ground state.", "r²SCAN puts the magnetic metals Cr, Fe and Co too low in energy beside many of their compounds, so one that has been made can seem unstable, most of all where that element is among its competing phases.", "A partly filled 5f shell has several states in r²SCAN, and a calculation can end in one that is up to 0.1 eV per atom above the lowest, with another gap and another ranking of the magnetic orders. In our tests, r²SCAN's volumes for metals with moments on uranium, plutonium or americium ran from 6% too small to 15% too large.", "The ground state's moments on neptunium are the spins alone, without the orbital moments that spin–orbit coupling brings. The real moments on neptunium, and their order, may be quite different, and in many such metals they vanish.", "DFT can miss strong correlation in the 5f bands of neptunium, so the real states at the Fermi level may be quite different.", "r²SCAN can give a metal moments that are too large, or that the real one lacks, and can choose the wrong order."], "caution": "The crystal's structure or ground state is in some doubt; see the notes after the results.", "structure": {"cell": {"a": 3.702, "b": 4.571, "c": 5.951}, "sites": [["Np", "2a", 0, 0, 0], ["Fe", "2b", 0.5, 0, 0.4036], ["C", "4e", 0.5, 0.1557, 0.7125]], "relaxed_in": "r²SCAN", "starting_structure": "a calculated one, made by putting other elements into a structure from the Materials Project or the Crystallography Open Database and relaxing it with the learned potential PET-OMat"}, "values": {"sites": {"Np": {"isomer_shift_mm_per_s": 7, "quadrupole_coupling_mm_per_s": null}}}, "ground_state": {"method": "r²SCAN", "program": "dft", "energy_above_hull_meV_per_atom": 38, "magnetic_order": "antiferromagnetic", "kind_of_order_is_decided_in_this_method": false}, "notes_on_the_results": {"notes": ["At Np the calculation gives a quadrupole coupling eQVzz of −30.44 mm/s, from Vzz = −15.6 along a and η = 0.79, with Vzz in 10²¹ V/m².", "No quadrupole coupling is given as a value, since the f shell may be partly filled, and this calculation can't be relied on for which of its orbitals are filled.", "No hyperfine field is given, since at Np it usually comes mostly from the 5f electrons' orbital moment, which needs spin–orbit coupling.", "The remaining notes are on the crystal's structure and ground state.", "The magnetic order is undecided, since the lowest states are too close to rank with confidence.", "In its magnetic order, a distortion strains the crystal by up to 0.7% and shifts atoms by up to 0.03 Å, which is averaged out in the structure that is given."]}, "run_times": {"this_property": ["r²SCAN single point with electric field gradients, 2 runs (8 atoms, spin-polarised, 800 eV cutoff): 4.5 min (1,836 k-points) and 6.1 min (3,888 k-points) on 16 vCPUs (Intel Xeon)."]}}